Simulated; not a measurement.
{"formula": "AlP", "space_group": "F-43m", "property": "electronic permittivity and Born charges", "method": {"name": "HSE06 perturbation theory, with the ions held, on the structure from r²SCAN", "program": "dft", "known_error": "In our tests of HSE06 on 19 crystals without moments, the electronic permittivity was typically 2% from the measured one, and at worst 35% too low."}, "notes": ["The indices and the reflectance, at normal incidence, hold well below the gap and above the vibrations, and the polarisability is by Clausius and Mossotti's relation.", "The structure's stability wasn't tested in HSE06.", "The remaining notes are on the crystal's structure and ground state.", "The gap in r²SCAN is typically 20 to 30% too narrow, by our tests."], "structure": {"cell": {"a": 5.479}, "sites": [["Al", "4a", 0, 0, 0], ["P", "4c", 0.25, 0.25, 0.25]], "relaxed_in": "r²SCAN", "starting_structure": "a measured one from the Crystallography Open Database"}, "values": {"electronic_permittivity": 7.22, "refractive_index": 2.69, "principal_refractive_indices": [2.686, 2.686, 2.686], "birefringence": 0.0, "reflectance_below_the_gap": 0.209, "electronic_polarisability_Å3_per_formula_unit": 6.62, "electronic_permittivity_tensor": [[7.22, 0, 0], [0, 7.22, 0], [0, 0, 7.22]], "born_charges_e": [{"site": "Al", "mean": 2.25}, {"site": "P", "mean": -2.25}]}, "measured": ["The measured electronic permittivity is 7.54, at 300 K (quoted by Skelton et al., arXiv:2005.00277, 2020).", "Measured: electronic permittivity 7.5 (sphalerite, derived from refractive index measurements).", "Measured: electronic permittivity 7.5 (zinc-blende).", "Measured: electronic permittivity 7.54.", "Measured: refractive index 3.027.", "Measured: refractive index 3.03 (near band-gap wavelength)."], "ground_state": {"method": "r²SCAN", "program": "dft", "energy_above_hull_meV_per_atom": 0, "magnetic_order": "none"}, "run_times": {"this_property": ["HSE06 single point (2 atoms, 4×4×4 k-mesh): 1 s on 16 vCPUs (Intel Xeon).", "HSE06 DFPT permittivity and Born charges with their ground state (2 atoms, 4×4×4 k-mesh, 6×6×6 k-mesh for the field's response in a reduced basis, 3×3×3 k-mesh for the exact exchange in that response): 56 s on 16 vCPUs (Intel Xeon).", "Together these used 15 vCPU-minutes."]}}